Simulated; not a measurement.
{"formula": "CaPt3Si2", "space_group": "C2/m", "property": "Bader charges", "method": {"name": "r²SCAN, with Bader's analysis of the density", "program": "our DFT code", "known_error": "In our tests on over 100 crystals, our DFT code's and VASP's mean charges of an element differed by 0.01 e in the median, and by about 0.3 e at most, in perchlorates, where our DFT code's match a calculation with all the electrons."}, "notes": ["Sites are numbered by element in the order of the structure's list, and are given only where an element's atoms differ by 0.05 e or more.", "A Bader charge is not an oxidation state: in a salt it's usually smaller, and in an alloy it also counts how the atoms share the space.", "Our own script averages the atoms' charges, and gives any maximum of the density on a bond between two like atoms of a non-metal or metalloid to those atoms.", "Electrons between the atoms, as in an electride, count as an atom's unless the density has a maximum there.", "The values leave out spin–orbit coupling."], "values": {"mean_charges_e": {"Ca": 1.45, "Pt": -1.23, "Si": 1.12}, "charges_of_unlike_sites_e": {"Pt1": -1.11, "Pt2": -1.03, "Pt3": -1.57, "Si1": 1.35, "Si2": 0.9}, "mean_basin_volumes_Å3": {"Ca": 13.2, "Pt": 22.7, "Si": 11.5}}, "structure": {"cell": {"a": 14.578, "b": 4.072, "c": 7.647, "beta": 113.18}, "sites": [["Ca", "4i", 0.16, 0, 0.0786], ["Pt", "4i", 0.0269, 0, 0.3337], ["Pt", "4i", 0.3222, 0, 0.5806], ["Pt", "4i", 0.3814, 0, 0.2682], ["Si", "4i", 0.1714, 0, 0.6367], ["Si", "4i", 0.4846, 0, 0.8372]], "relaxed_in": "r²SCAN", "starting_structure": "a calculated one from the Alexandria database"}, "ground_state": {"method": "r²SCAN", "program": "our DFT code", "energy_above_hull_meV_per_atom": 36, "magnetic_order": "none"}, "notes_on_the_results": {"notes": ["The remaining notes are on the crystal's structure and ground state.", "Another structure of this formula, one built by analogy with a form of YPt₃Si₂, in space group C2/m too but with its atoms arranged differently, lies 36 meV per atom below the crystal."]}, "run_times": {"this_property": ["Our DFT code, r²SCAN single point with Bader charges (12 atoms, 480 k-points): 31 s on 16 vCPUs (Intel Xeon)."]}}